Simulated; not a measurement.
{"formula": "ZnAu2(SO4)4", "space_group": "Fdd2", "property": "electric field gradients and quadrupole couplings", "method": {"name": "r²SCAN", "program": "dft", "known_error": "These runs use's own PAW data, which differ from the ground state's."}, "notes": ["The gradients are for atoms at rest. Vzz is the tensor's principal value of largest size. A coupling is the size of eQVzz/h, for the isotope's tabulated quadrupole moment Q (Stone, IAEA, INDC(NDS)-0833, 2021). A site's number counts its element's sites in the structure's order.", "Spin–orbit coupling is left out, which can move the gradients at and beside Au. In our tests it moved some heavy elements' by next to nothing, and Bi's in Bi₂Se₃ by over half.", "The remaining notes are on the crystal's structure and ground state.", "The gap of an oxide of Zn, Cd, In or tetravalent Sn in r²SCAN is often half the real one."], "caution": "Some of these results are doubtful; see the notes after them.", "structure": {"cell": {"a": 14.505, "b": 16.762, "c": 10.356}, "sites": [["Zn", "8a", 0, 0, -0.002], ["Au", "16b", 0.0928, 0.1229, 0.5503], ["S", "16b", 0.0554, 0.1277, 0.2598], ["S", "16b", 0.1145, 0.3794, 0.0952], ["O", "16b", 0.0305, 0.3252, 0.0723], ["O", "16b", 0.0319, 0.3234, 0.7772], ["O", "16b", 0.0508, 0.0746, 0.1503], ["O", "16b", 0.0592, 0.075, 0.8675], ["O", "16b", 0.0649, 0.0736, 0.3773], ["O", "16b", 0.0975, 0.44, 0.189], ["O", "16b", 0.1204, 0.1744, 0.7183], ["O", "16b", 0.1213, 0.4359, 0.5063]], "relaxed_in": "r²SCAN", "starting_structure": "a guess, made by putting other elements into another crystal's structure, and relaxing or resizing it with learned potentials"}, "values": {"sites": {"Zn": {"Vzz_1e21_V_per_m2": -1.25, "asymmetry": 0.63, "isotope": "67Zn", "quadrupole_coupling_size_MHz": 3.68, "highest_NQR_line_MHz": 1.03}, "Au": {"Vzz_1e21_V_per_m2": -5.83, "asymmetry": 0.85, "Vzz_axis": "at 35° to its shortest bond (to O)", "isotope": "197Au", "quadrupole_coupling_size_MHz": 77.1, "highest_NQR_line_MHz": 43.0}, "S1": {"Vzz_1e21_V_per_m2": -2.9, "asymmetry": 1.0, "isotope": "33S", "quadrupole_coupling_size_MHz": 4.87, "highest_NQR_line_MHz": 2.81}, "S2": {"Vzz_1e21_V_per_m2": -4.99, "asymmetry": 0.72, "isotope": "33S", "quadrupole_coupling_size_MHz": 8.37, "highest_NQR_line_MHz": 4.53}, "O1": {"Vzz_1e21_V_per_m2": 14.8, "asymmetry": 1.0, "isotope": "17O", "quadrupole_coupling_size_MHz": 9.15, "highest_NQR_line_MHz": 2.42}, "O2": {"Vzz_1e21_V_per_m2": 14.9, "asymmetry": 0.82, "isotope": "17O", "quadrupole_coupling_size_MHz": 9.25, "highest_NQR_line_MHz": 2.52}, "O3": {"Vzz_1e21_V_per_m2": 13.7, "asymmetry": 0.03, "isotope": "17O", "quadrupole_coupling_size_MHz": 8.47, "highest_NQR_line_MHz": 2.54}, "O4": {"Vzz_1e21_V_per_m2": 13.7, "asymmetry": 0.09, "isotope": "17O", "quadrupole_coupling_size_MHz": 8.49, "highest_NQR_line_MHz": 2.54}, "O5": {"Vzz_1e21_V_per_m2": 14.5, "asymmetry": 0.89, "isotope": "17O", "quadrupole_coupling_size_MHz": 8.98, "highest_NQR_line_MHz": 2.42}, "O6": {"Vzz_1e21_V_per_m2": 11.2, "asymmetry": 0.16, "isotope": "17O", "quadrupole_coupling_size_MHz": 6.93, "highest_NQR_line_MHz": 2.07}, "O7": {"Vzz_1e21_V_per_m2": 15.5, "asymmetry": 0.87, "isotope": "17O", "quadrupole_coupling_size_MHz": 9.6, "highest_NQR_line_MHz": 2.59}, "O8": {"Vzz_1e21_V_per_m2": 14.1, "asymmetry": 0.06, "isotope": "17O", "quadrupole_coupling_size_MHz": 8.7, "highest_NQR_line_MHz": 2.61}}}, "ground_state": {"method": "r²SCAN", "program": "dft", "energy_above_hull_meV_per_atom": 0, "magnetic_order": "none"}, "notes_on_the_results": {"notes": ["By Löwdin's projections in the DFT code, Au's d orbitals hold 9.00 electrons, and dxy + dx²−y² − (dxz + dyz)/2 − dz² is +0.39, with z along the axis of Vzz. These counts move charge from anions to cations, so they compare only between sites with like neighbours, and to about 0.03 electron. A positive imbalance makes Vzz more positive, but uneven p orbitals, which aren't counted, often outweigh it.", "The gradient at Au is less sure than the known error says. Those of linear gold(I) were 11 to 38% too small, and those of square-planar gold(III) up to 1.9 mm/s off, most of all where the measured one is near zero.", "Where the asymmetry is near 1, Vzz's sign and axis say little."]}, "run_times": {"this_property": ["r²SCAN single point with electric field gradients (46 atoms, 75 k-points): 98 s on 4 vCPUs (Intel Xeon).", "r²SCAN single point (46 atoms, 75 k-points): 43 s on 16 vCPUs (AMD EPYC).", "Together these used 18 vCPU-minutes."]}}